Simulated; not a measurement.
{"formula": "DyIrGe2", "space_group": "Immm", "property": "optical response and colour of a metal", "method": {"name": "r²SCAN", "program": "our DFT code", "known_error": "In our tests on 21 metals, its reflectance near 633 nm missed the measured one by 4 percentage points in the median, but by 19 to 28 in copper, TiN and AuAl₂, and in an earlier test by 38 in VN."}, "notes": ["The spectrum is that of independent particles, without local fields or spin–orbit coupling. The free electrons' damping isn't calculated, but taken as 0.1 eV. The transitions between bands are smeared by 0.1 eV, and their lifetimes, which would smooth peaks and dips, are left out.", "A reflectance is a flat surface's at normal incidence, and the colour is that of its mirror reflection in daylight. They and ε are means over polarisations. The film is free-standing and has that mean ε, and the sunlight is AM1.5G. The sphere is far smaller than the wavelength, and a value for a range is a mean over photon energy.", "The 4f electrons of Dy are held in the core, so every transition from or to them is missing.", "The lowest plasmon is taken as the first energy at which ε₁ rises through zero with an ε₂ under 2, or under 5 if that zero is sharp. The strongest peak of energy loss can lie far higher. Over 8 eV ε₁ often grazes zero, so the plasmon can be many eV wide, and another zero could have counted. Its energy hasn't been tested against measurement.", "The remaining notes are on the crystal's structure and ground state.", "Dy is calculated as trivalent, with its 4f electrons held in the core, so their moment and levels are left out. Its PAW file is pslibrary's, regenerated with an added f projector that was set by agreement with VASP.", "The ground state's values with spin–orbit coupling are our DFT code's without it, plus the changes that VASP finds in r²SCAN, since our DFT code can't add it with our PAW files that hold 4f electrons in the core."], "values": {"unscreened_plasma_energy_of_free_electrons_eV": 3.29, "least_unscreened_plasma_energy_over_polarisations_eV": 2.32, "polarisation_of_plasmon_and_onset": "along a", "lowest_plasmon_eV": 17.79, "interband_onset_eV": null, "reflectance_percent": {"450 nm": 44, "550 nm": 43, "633 nm": 42, "650 nm": 41}, "permittivity_at_633_nm": {"ε1": 7.9, "ε2": 14}, "interband_ε2": {"0.5 eV": 47, "0.75 eV": 27, "1 eV": 24, "1.25 eV": 19, "1.5 eV": 15, "2 eV": 14, "3 eV": 14, "5 eV": 11}, "colour_CIELAB": {"L*": 71, "a*": 0, "b*": 0, "C*": 0}, "sunlight_absorbed_by_an_opaque_piece_percent": 51, "daylight_through_a_10_nm_film_percent": 30, "width_of_hyperbolic_range_eV": 0.0, "absorption_of_a_small_sphere_in_water_um2_per_um3": {"400 to 700 nm": 12, "700 to 1350 nm": 7.4}, "mean_interband_ε2_from_800_to_2500_nm": 24}, "structure": {"cell": {"a": 4.252, "b": 8.828, "c": 16.055}, "sites": [["Dy", "4g", 0, 0.2395, 0], ["Dy", "4i", 0, 0, 0.2057], ["Ir", "8l", 0, 0.2486, 0.3549], ["Ge", "4i", 0, 0, 0.4227], ["Ge", "4j", 0.5, 0, 0.0766], ["Ge", "8l", 0, 0.3461, 0.2013]], "relaxed_in": "r²SCAN", "starting_structure": "a calculated one from the Materials Project"}, "ground_state": {"method": "r²SCAN", "program": "our DFT code", "energy_above_hull_meV_per_atom": 0, "magnetic_order_without_4f_moments": "none"}, "notes_on_the_results": {"notes": ["The free electrons' plasma energy is 3.29 eV (4.6 along a, 2.3 along b and 2.5 along c). The plasmon is given for light polarised along a, where the crystal conducts best. That polarisation's ε₁ first rises through zero at 1.37 eV, but with an ε₂ of 11 that is too damped to count as a plasmon. The lowest zero that is sharp, or has little loss, is the plasmon at 17.79 eV.", "For light polarised along a, the ε₂ of the transitions between bands is already over 1 at 0.3 eV, the lowest energy that is looked at, so no onset is given. A clear window, in which it stays under 1 just above the plasmon, is looked for only where the plasmon lies under 5 eV.", "At 633 nm, depending on the polarisation, it reflects 39% along a, 40% along b and 47% along c, a contrast of 8 points.", "The absorption of a small sphere of it in water has no strong, clear peak between 0.5 and 5 eV, but rises to 44 μm² per μm³ by 5 eV. The sphere's plasmon needs ε₁ near −3.5 and a small ε₂.", "From 4.61 eV to 6.21 eV, ε₁ is negative for one polarisation and positive for another, and that is the widest of several such stretches. But to count as hyperbolic it has to be larger in size than ε₂ in both, and no such range is 0.05 eV wide. Within that stretch it comes nearest at 4.92 eV, where ε is 2.4 + 11i along a, −2.7 + 13i along b and 0.21 + 9.4i along c."]}, "run_times": {"this_property": ["Our DFT code, r²SCAN single point with independent-particle optics (16 atoms, 225 k-points, 242 bands, k·p interpolation between the k-points): 78 s on 16 vCPUs (AMD EPYC)."]}}